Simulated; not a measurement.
{"formula": "Ag3SbSe2S2", "space_group": "C2", "property": "Raman spectrum", "method": {"name": "harmonic modes at Γ, from force constants by displacements in r²SCAN+rVV10, and Born charges and Raman tensors by perturbation theory in r²SCAN, with Placzek's formula for a powder's areas at 532 nm and 300 K, off resonance", "program": "The DFT code, with our own scripts for the modes, their symmetries and their areas", "known_error": "In our tests on 40 insulators, half of 110 measured Raman lines were met within 1.4%, and nine in ten within 7%."}, "notes": ["Strongest means of largest area. Widths aren't calculated, and a narrow line may stand taller.", "Stability away from Γ wasn't calculated.", "The values leave out spin–orbit coupling.", "The remaining notes are on the crystal's structure and ground state.", "r²SCAN+rVV10 puts Cu's and Ag's filled d levels too high, so such a compound's gap is typically 0.6 to 1.1 eV too narrow, and can close."], "caution": "Some of these results are doubtful; see the notes after them.", "values": {"lines_allowed_by_symmetry": 21, "strongest_line_cm-1": null, "strongest_line_percent_of_area": null, "strongest_line_efficiency_1e-9_per_cm_per_sr": null, "total_efficiency_1e-9_per_cm_per_sr": null, "lines": [{"frequency_cm-1": 39, "symmetry": "B", "area_percent_of_strongest": null, "kinetic_energy_and_motion": "Ag 69%, Se 26%"}, {"frequency_cm-1": 64, "symmetry": "A", "area_percent_of_strongest": null, "kinetic_energy_and_motion": "Ag 62%, Sb 18%"}, {"frequency_cm-1": 89, "symmetry": "B", "area_percent_of_strongest": null, "kinetic_energy_and_motion": "Ag 43%, Se 29%, Sb 27%"}, {"frequency_cm-1": 110, "symmetry": "B", "area_percent_of_strongest": null, "kinetic_energy_and_motion": "Ag 45%, Sb 38%, S 15%"}, {"frequency_cm-1": 140, "symmetry": "B", "area_percent_of_strongest": null, "kinetic_energy_and_motion": "Se 55%, Ag 42%"}, {"frequency_cm-1": 168, "symmetry": "A", "area_percent_of_strongest": null, "kinetic_energy_and_motion": "Se 63%, Ag 20%"}, {"frequency_cm-1": 206, "symmetry": "A", "area_percent_of_strongest": null, "kinetic_energy_and_motion": "Se 73%, Sb 17%"}, {"frequency_cm-1": 208, "symmetry": "B", "area_percent_of_strongest": null, "kinetic_energy_and_motion": "S 85%; stretches Ag–S"}, {"frequency_cm-1": 325, "symmetry": "A", "area_percent_of_strongest": null, "kinetic_energy_and_motion": "S 84%, Sb 15%; stretches Sb–S"}, {"frequency_cm-1": 339, "symmetry": "B", "area_percent_of_strongest": null, "kinetic_energy_and_motion": "S 76%, Sb 24%; stretches Sb–S"}], "other_lines_cm-1": [41, 49, 54, 56, 81, 124, 174, 224, 229, 234, 244], "optical_modes_by_where_symmetry_allows_them": {"Raman and infrared": "10A + 11B"}, "mean_electronic_permittivity": 9.81}, "structure": {"cell": {"a": 12.658, "b": 5.694, "c": 6.146, "beta": 118.6}, "sites": [["Ag", "2a", 0, 0, 0], ["Ag", "4c", 0.2189, 0.3446, 0.2693], ["Sb", "2b", 0, 0.4442, 0.5], ["Se", "4c", 0.1434, 0.1693, 0.8355], ["S", "4c", 0.1101, 0.6725, 0.3518]], "relaxed_in": "r²SCAN+rVV10", "starting_structure": "a calculated one from the Open Quantum Materials Database"}, "ground_state": {"method": "r²SCAN+rVV10", "program": "dft", "energy_above_hull_meV_per_atom": 42, "magnetic_order": "none"}, "notes_on_the_results": {"notes": ["Of the 21 lines, 10 are described in full.", "In r²SCAN+rVV10 the least direct gap is only 0.53 eV, which is too small for us to rely on a response of third order. So the lines' areas are unsettled, and nothing that rests on them counts as a value.", "Its lines under 50 cm⁻¹ aren't counted among the strongest, in the shares or in the efficiencies. They lie close to the laser's own line, and their areas go nearly as the inverse square of an unsure frequency. As calculated, and in percent of the strongest line above 50 cm⁻¹, those areas are 9 at 39, 2 at 41 and 14 at 49 cm⁻¹.", "By the unsettled areas, the line of largest area above 50 cm⁻¹, at 206 cm⁻¹ and of symmetry A, has an efficiency of 90240 × 10⁻⁹ per cm and steradian, and 46% of the area of all the transverse lines above 50 cm⁻¹. Together, they have 196472 in the same unit.", "With a least direct gap of only 0.53 eV in r²SCAN+rVV10, the Raman strengths are rough, and in our test a gap of 1.2 eV gave ZnO the wrong strongest line. They grow fast as a gap narrows, so any error in the gap shows in them, and a laser of 2.33 eV that is near the real gap, or above it, gives other strengths, by resonance.", "Polar modes are given at their transverse frequencies, with only the Raman area that is scattered near those. Their longitudinal and oblique waves scatter at other frequencies, up to 353 cm⁻¹, and are left out of the lines, the total and the shares.", "The remaining notes are on the crystal's structure and ground state.", "The crystal's relaxation moved far from the starting structure."]}, "run_times": {"this_property": ["r²SCAN+rVV10 finite-difference Γ-point phonons with their ground state (8 atoms, 200 k-points): 6.3 min on 16 vCPUs (AMD EPYC).", "r²SCAN DFPT permittivity and Born charges with their ground state (8 atoms, 200 k-points, 1,728-point k-mesh for the field's response in a reduced basis): 17 min on 16 vCPUs (AMD EPYC).", "r²SCAN DFPT Raman tensors and χ⁽²⁾ with their ground state (8 atoms, 4×4×4 k-mesh, 8×8×8 k-mesh for the field's response in a reduced basis): 25 min on 16 vCPUs (AMD EPYC).", "Together these used 13 vCPU-hours."]}}